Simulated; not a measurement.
{"series": "The Nb–Rh system (further candidates)", "what_changes": "the structure, and the share of Rh where the formulas differ", "about": "These values are gathered from the members' own records, and the series may have further members that aren't given here. A pair of members is compared in the methods that have both. The methods disagree on it if two put it in opposite orders, each by more than any stated margin, and it's otherwise too close to tell if one is within that margin. Signs are counted likewise. A percentage is null where the mean size is within the margin. Agreement between methods doesn't show that they're right.", "quantities": [{"quantity": "the mean ρλ at 295 K, in 1e-16 Ω m²", "methods_and_checks": ["Plane-wave PAW DFT, on perfect crystals, each at its functional's own 0 K lattice."], "members": [{"member": "NbRh (space group P2/m)", "note": "In r²SCAN and r²SCAN with spin–orbit coupling the program warned that its phonons hadn't converged with their meshes. Its lattice has imaginary harmonic phonons at 295 K in r²SCAN, PBEsol, RPBE and r²SCAN with spin–orbit coupling, of up to 7.9i meV. Whether the real crystal keeps this structure wasn't calculated. In HSE06 the program warned of a possible lower state, with a gap or unpaired spins, though true metals can get that warning too. A search of the primitive cell found one 1.1 meV an atom lower, with moments of up to 0.23 µB. All other HSE06 values here are of the higher state. In HSE06 the lower one's mean ρλ is 8.21e-16 Ω m², or 1.02 times the higher one's. Hybrids tend to overstate metals' magnetism, and no finer mesh was tried, so the real crystal may have no such state.", "r²SCAN": 7.77, "PBEsol": 7.49, "RPBE": 7.89, "r²SCAN with spin–orbit coupling": 7.89, "LAK": 7.84, "TASK": 7.75, "HSE06": 8.04}, {"member": "NbRh (space group Pmma)", "note": "Its lattice has imaginary harmonic phonons at 295 K in r²SCAN, RPBE and r²SCAN with spin–orbit coupling, of up to 8.3i meV. Whether the real crystal keeps this structure wasn't calculated. In HSE06 the program warned of a possible lower state, with a gap or unpaired spins, though true metals can get that warning too. A search of the primitive cell found none.", "r²SCAN": 8.13, "PBEsol": 7.83, "RPBE": 8.23, "r²SCAN with spin–orbit coupling": 8.22, "LAK": 8.23, "TASK": 8.12, "HSE06": 8.43}, {"member": "NbRh3 (space group P6_3/mmc)", "note": "In HSE06 the program warned of a possible lower state, with a gap or unpaired spins, though true metals can get that warning too. A search of the primitive cell found none.", "r²SCAN": 9.22, "PBEsol": 9.15, "RPBE": 9.38, "r²SCAN with spin–orbit coupling": 9.35, "LAK": 9.17, "TASK": 8.92, "HSE06": 9.53}, {"member": "NbRh3 (space group Pm-3m)", "note": "In HSE06 the program warned of a possible lower state, with a gap or unpaired spins, though true metals can get that warning too. A search of the primitive cell found none.", "r²SCAN": 9.44, "PBEsol": 9.19, "RPBE": 9.44, "r²SCAN with spin–orbit coupling": 9.53, "LAK": 9.54, "TASK": 9.01, "HSE06": 10.7}], "agreement": {"margin": 0.05, "all methods": {"on_each_member's_sign": {"agree": 4, "disagree": 0}, "on_each_pair's_order": {"agree": 5, "disagree": 0, "too_close_to_tell": 1}}, "PBEsol against r²SCAN": {"on_each_member's_sign": {"agree": 4, "disagree": 0}, "on_each_pair's_order": {"agree": 5, "disagree": 0, "too_close_to_tell": 1}, "mean_difference": -0.225, "mean_absolute_difference_as_percent_of_the_mean_size": 2.6, "mean_absolute_difference_in_changes_between_members_as_percent_of_their_mean_size": 11.8}, "RPBE against r²SCAN": {"on_each_member's_sign": {"agree": 4, "disagree": 0}, "on_each_pair's_order": {"agree": 6, "disagree": 0}, "mean_difference": 0.095, "mean_absolute_difference_as_percent_of_the_mean_size": 1.1, "mean_absolute_difference_in_changes_between_members_as_percent_of_their_mean_size": 8.2}, "r²SCAN with spin–orbit coupling against r²SCAN": {"on_each_member's_sign": {"agree": 4, "disagree": 0}, "on_each_pair's_order": {"agree": 6, "disagree": 0}, "mean_difference": 0.107, "mean_absolute_difference_as_percent_of_the_mean_size": 1.2, "mean_absolute_difference_in_changes_between_members_as_percent_of_their_mean_size": 2.5}, "LAK against r²SCAN": {"on_each_member's_sign": {"agree": 4, "disagree": 0}, "on_each_pair's_order": {"agree": 6, "disagree": 0}, "mean_difference": 0.055, "mean_absolute_difference_as_percent_of_the_mean_size": 0.9, "mean_absolute_difference_in_changes_between_members_as_percent_of_their_mean_size": 7.9}, "TASK against r²SCAN": {"on_each_member's_sign": {"agree": 4, "disagree": 0}, "on_each_pair's_order": {"agree": 6, "disagree": 0}, "mean_difference": -0.19, "mean_absolute_difference_as_percent_of_the_mean_size": 2.2, "mean_absolute_difference_in_changes_between_members_as_percent_of_their_mean_size": 25.2}, "HSE06 against r²SCAN": {"on_each_member's_sign": {"agree": 4, "disagree": 0}, "on_each_pair's_order": {"agree": 6, "disagree": 0}, "mean_difference": 0.535, "mean_absolute_difference_as_percent_of_the_mean_size": 6.2, "mean_absolute_difference_in_changes_between_members_as_percent_of_their_mean_size": 48.9}}}, {"quantity": "the bulk's mean phonon-limited resistivity at 295 K, in µΩ cm", "methods_and_checks": ["Plane-wave PAW DFT, on perfect crystals, each at its functional's own 0 K lattice. The linearised Boltzmann equation was solved with harmonic phonons and their couplings from density-functional perturbation theory. It leaves out thermal expansion, anharmonicity, defects, and scattering by other electrons or by spins. A mean resistivity is that of the mean conductivity. A mean free path is the Fermi surface's ρλ over the resistivity, unless it's weighted by the current. This method missed its lab check. At room temperature the main method differed from the measured phonon-limited resistivities of 10 compounds by a factor of 1.6 on average (7 too low). Studies of one compound can differ by 70%. It differed from 16 less certain values, most of which include defects' resistance, by a factor of 1.9 on average (15 too low)."], "members": [{"member": "NbRh (space group P2/m)", "note": "In r²SCAN and r²SCAN with spin–orbit coupling the program warned that its phonons hadn't converged with their meshes. Its lattice has imaginary harmonic phonons at 295 K in r²SCAN, PBEsol, RPBE and r²SCAN with spin–orbit coupling, of up to 7.9i meV. Whether the real crystal keeps this structure wasn't calculated."}, {"member": "NbRh (space group Pmma)", "note": "Its lattice has imaginary harmonic phonons at 295 K in r²SCAN, RPBE and r²SCAN with spin–orbit coupling, of up to 8.3i meV. Whether the real crystal keeps this structure wasn't calculated.", "PBEsol": 32.8}, {"member": "NbRh3 (space group P6_3/mmc)", "r²SCAN": 10.7, "PBEsol": 9.85, "RPBE": 12.0, "r²SCAN with spin–orbit coupling": 11.3}, {"member": "NbRh3 (space group Pm-3m)", "r²SCAN": 8.46, "PBEsol": 8.01, "RPBE": 9.6, "r²SCAN with spin–orbit coupling": 8.59}], "agreement": {"margin": 0.05, "all methods": {"on_each_member's_sign": {"agree": 2, "disagree": 0}, "on_each_pair's_order": {"agree": 1, "disagree": 0}}, "r²SCAN against PBEsol": {"on_each_member's_sign": {"agree": 2, "disagree": 0}, "on_each_pair's_order": {"agree": 1, "disagree": 0}, "mean_difference": 0.65, "mean_absolute_difference_as_percent_of_the_mean_size": 7.3, "mean_absolute_difference_in_changes_between_members_as_percent_of_their_mean_size": 21.7}, "RPBE against PBEsol": {"on_each_member's_sign": {"agree": 2, "disagree": 0}, "on_each_pair's_order": {"agree": 1, "disagree": 0}, "mean_difference": 1.87, "mean_absolute_difference_as_percent_of_the_mean_size": 20.9, "mean_absolute_difference_in_changes_between_members_as_percent_of_their_mean_size": 30.4}, "r²SCAN with spin–orbit coupling against PBEsol": {"on_each_member's_sign": {"agree": 2, "disagree": 0}, "on_each_pair's_order": {"agree": 1, "disagree": 0}, "mean_difference": 1.02, "mean_absolute_difference_as_percent_of_the_mean_size": 11.4, "mean_absolute_difference_in_changes_between_members_as_percent_of_their_mean_size": 47.3}}}, {"quantity": "the mean resistivity of a 10 nm square line with diffuse walls at 295 K, in µΩ cm", "methods_and_checks": ["Plane-wave PAW DFT, on perfect crystals, each at its functional's own 0 K lattice. Each film or square line is a flawless single crystal at 295 K, with the bulk's bands, and with walls that are assumed to scatter every electron diffusely. Grain boundaries, liners, surface states and confinement are left out, so the narrowest widths only show that model's limit. It's solved in the relaxation-time approximation, in which each state takes the transport time of the nearest patch of the Fermi surface in the bulk's full Boltzmann solution for scattering by phonons. A mean is over 192 evenly spread orientations, as for long grains in series. This model passed its lab check on elemental metals' films. With diffuse faces the main method differed from 16 measured rises in resistivity of thin single-crystal films, of 6 elemental metals and nearly all from one laboratory, by 39% on average (12 too low), where our limit for passing is 50%, and gave about half of the one magnet's. It differed from 12 less certain values by a factor of 1.5 on average. An earlier study of this model missed a stricter limit on more films. Lines are unchecked. No compound has a firm check."], "members": [{"member": "NbRh (space group Pmma)", "note": "Its lattice has imaginary harmonic phonons at 295 K in r²SCAN, RPBE and r²SCAN with spin–orbit coupling, of up to 8.3i meV. Whether the real crystal keeps this structure wasn't calculated.", "PBEsol": 43.8}, {"member": "NbRh3 (space group P6_3/mmc)", "r²SCAN": 20.5, "PBEsol": 19.6, "RPBE": 22.0, "r²SCAN with spin–orbit coupling": 21.1}, {"member": "NbRh3 (space group Pm-3m)", "r²SCAN": 18.1, "PBEsol": 17.3, "RPBE": 19.2, "r²SCAN with spin–orbit coupling": 18.3}], "agreement": {"margin": 0.2, "all methods": {"on_each_member's_sign": {"agree": 2, "disagree": 0}, "on_each_pair's_order": {"agree": 1, "disagree": 0}}, "r²SCAN against PBEsol": {"on_each_member's_sign": {"agree": 2, "disagree": 0}, "on_each_pair's_order": {"agree": 1, "disagree": 0}, "mean_difference": 0.85, "mean_absolute_difference_as_percent_of_the_mean_size": 4.6, "mean_absolute_difference_in_changes_between_members_as_percent_of_their_mean_size": 4.3}, "RPBE against PBEsol": {"on_each_member's_sign": {"agree": 2, "disagree": 0}, "on_each_pair's_order": {"agree": 1, "disagree": 0}, "mean_difference": 2.15, "mean_absolute_difference_as_percent_of_the_mean_size": 11.7, "mean_absolute_difference_in_changes_between_members_as_percent_of_their_mean_size": 21.7}, "r²SCAN with spin–orbit coupling against PBEsol": {"on_each_member's_sign": {"agree": 2, "disagree": 0}, "on_each_pair's_order": {"agree": 1, "disagree": 0}, "mean_difference": 1.25, "mean_absolute_difference_as_percent_of_the_mean_size": 6.8, "mean_absolute_difference_in_changes_between_members_as_percent_of_their_mean_size": 21.7}}}]}